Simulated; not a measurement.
{"formula": "Mn2Ni5Ge", "space_group": "Pbam", "property": "magnetic ground state among collinear orders", "method": {"name": "r²SCAN", "program": "dft", "known_error": "On metals of V to Ni other than oxides and halides in our tests, it told rightly whether a magnet has a net moment or is an antiferromagnet in 82 of 96, made strong magnets' net moments 14% too large on average, and gave moments to 13 of 22 that have no magnetic order. Its competing phases and elements may have used any of our builds. Put on one zero, their energies agreed within 0.13 meV per atom in nine of ten, but about one magnetic run in fifty ended in another state."}, "notes": ["The moments are spins alone, and a site's is that within a sphere whose radius is about 0.4 of its atom's shortest bond.", "A label such as Ni1 counts that element's sites, in the structure's order.", "The polarisation is averaged over about 0.1 eV.", "Moments that are too large can reverse the polarisation's sign, as they do in iron.", "In our tests r²SCAN made most magnetic metals' net moments too large, a few by over half. A weak moment can be several times too large, and even a large one may not be real."], "caution": "Some of these results are doubtful; see the notes after them.", "structure": {"cell": {"a": 5.03, "b": 9.98, "c": 3.705}, "sites": [["Mn", "4g", 0.2057, 0.1354, 0], ["Ni", "2b", 0, 0, 0.5], ["Ni", "4g", 0.2148, 0.3833, 0], ["Ni", "4h", 0.0441, 0.7487, 0.5], ["Ge", "2d", 0, 0.5, 0.5]], "relaxed_in": "r²SCAN", "starting_structure": "a calculated one from the Alexandria database"}, "values": {"magnetic_order": "ferromagnetic", "kind_of_order_is_decided_in_this_method": true, "net_moment_μB_per_formula_unit": 10.27, "magnetisation_T": 1.29, "site_moments_μB": {"Mn": 3.63, "Ni1": 0.61, "Ni2": 0.58, "Ni3": 0.7, "Ge": -0.05}, "spin_polarisation_at_fermi_level_percent": 0, "list_of_orders": [{"order": "parallel spins", "energy_meV_per_magnetic_atom": 0}, {"order": "spins opposed in none of the Mn–Mn pairs at 3.41 Å, half at 3.70 Å and 3/10 at 5.03 Å", "energy_meV_per_magnetic_atom": 37}, {"order": "spins opposed in 1/3 of the Mn–Mn pairs at 3.41 Å, none at 3.70 Å and 2/5 at 5.03 Å", "energy_meV_per_magnetic_atom": 42}, {"order": "spins opposed in 1/3 of the Mn–Mn pairs at 3.41 Å, none at 3.70 Å and half at 5.03 Å", "energy_meV_per_magnetic_atom": 52}, {"order": "spins opposed in all of the Mn–Mn pairs at 3.41 Å, none at 3.70 Å and 3/5 at 5.03 Å", "energy_meV_per_magnetic_atom": 71}]}, "ground_state": {"method": "r²SCAN", "program": "dft", "energy_above_hull_meV_per_atom": 0}, "notes_on_the_results": {"notes": ["By their coarse meshes of k-points, the list's energies can be several meV off.", "This is the lowest state found from 14 collinear starts. The list's distances and energies, per Mn or Ni atom, are from rougher runs with fewer k-points, on the structure relaxed from parallel spins. With the two compared states relaxed and with the full k-points, the best other state of short period (spins opposed in 1/3 of the pairs at 3.41 Å, none at 3.70 Å and 2/5 at 5.03 Å) lies 40 meV per Mn or Ni atom higher. An order that turns over less often, as with two layers up and two down, or unevenly, as with one spin in four, lies closer to parallel spins, at +37 meV per Mn or Ni atom in the rougher runs, but isn't counted as the best other state. The list leaves out further states, from +59 up."]}}